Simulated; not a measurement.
{"formula": "C7H16N8O4S2", "space_group": "C2", "property": "effective masses", "method": {"name": "r²SCAN+rVV10 without spin–orbit coupling or phonons, as the bare bands' conductivity masses, averaged over each edge's carriers at 300 K", "program": "The DFT code and BoltzTraP2 26.3.1"}, "notes": ["A carrier's mass is the harmonic mean over directions.", "The distance to the next band is the least at one k-point, among the states within 0.1 eV of the edge.", "A density-of-states mass gives the effective density of states at 300 K, and can lie under the conductivity mass where a band isn't parabolic.", "Values are capped at 50 mₑ. A heavier mass is only rough, and the interpolation's noise can make it far too light.", "Coordinates of k are in the reciprocal axes of the conventional cell.", "The remaining notes are on the crystal's structure and ground state.", "In a crystal of molecules, the gap in r²SCAN+rVV10 was typically 35 to 45% narrower than by G₀W₀ in our tests."], "caution": "Some of these results are doubtful; see the notes after them.", "structure": {"cell": {"a": 25.964, "b": 3.886, "c": 15.642, "beta": 119.78}, "sites": [["C", "2a", 0, 0, 0], ["C", "2b", 0, 0.4833, 0.5], ["C", "4c", 0.0304, 0.2256, 0.959], ["C", "4c", 0.0511, 0.2563, 0.572], ["C", "4c", 0.1041, 0.4116, 0.3544], ["C", "4c", 0.1205, 0.6591, 0.8412], ["C", "4c", 0.1628, 0.6294, 0.2788], ["C", "4c", 0.1943, 0.7012, 0.784], ["H", "4c", 0.0148, 0.644, 0.4594], ["H", "4c", 0.0333, 0.8421, 0.0589], ["H", "4c", 0.0246, 0.2179, 0.256], ["H", "4c", 0.039, 0.2139, 0.3773], ["H", "4c", 0.0426, 0.6214, 0.8427], ["H", "4c", 0.0407, 0.8398, 0.7428], ["H", "4c", 0.0794, 0.4073, 0.2111], ["H", "4c", 0.1097, 0.9109, 0.7217], ["H", "4c", 0.1282, 0.4764, 0.1331], ["H", "4c", 0.1291, 0.4273, 0.4977], ["H", "4c", 0.1312, 0.4061, 0.9612], ["H", "4c", 0.1588, 0.9369, 0.6483], ["H", "4c", 0.178, 0.6296, 0.461], ["H", "4c", 0.1915, 0.7362, 0.1827], ["H", "4c", 0.1949, 0.4291, 0.9448], ["H", "4c", 0.2308, 0.7661, 0.6973], ["O", "4c", 0.0018, 0.3435, 0.1275], ["O", "4c", 0.0473, 0.1366, 0.6438], ["O", "4c", 0.0844, 0.2912, 0.0121], ["O", "4c", 0.0928, 0.1922, 0.5554], ["N", "4c", 0.0542, 0.2384, 0.3291], ["N", "4c", 0.0644, 0.7452, 0.8118], ["N", "4c", 0.1142, 0.4811, 0.2785], ["N", "4c", 0.1398, 0.5035, 0.4459], ["N", "4c", 0.1415, 0.7705, 0.7817], ["N", "4c", 0.1517, 0.4828, 0.9225], ["N", "4c", 0.1599, 0.6125, 0.1919], ["N", "4c", 0.1944, 0.8087, 0.7035], ["S", "4c", 0.2196, 0.8178, 0.3772], ["S", "4c", 0.2471, 1.0065, 0.1219]], "relaxed_in": "r²SCAN+rVV10", "starting_structure": "a measured one from the Crystallography Open Database"}, "values": {"electron_mass_mₑ": 13, "electron_masses_by_direction_mₑ": {"along b": 4.5, "across that direction": "over 50"}, "electron_density_of_states_mass_mₑ": 6.3, "effective_density_of_conduction_states_at_300_K_per_cm3": 4e+20, "conduction_bottom_at": "zone-boundary point k = (0, 0, 0.5)", "distance_to_the_next_conduction_band_eV": 0.1, "hole_mass_mₑ": 8.5, "hole_masses_by_direction_mₑ": {"along c": 3.8, "along b": 13, "normal to the bc plane": "over 50"}, "hole_density_of_states_mass_mₑ": 7.4, "effective_density_of_valence_states_at_300_K_per_cm3": 5.1e+20, "valence_top_at": "Γ", "distance_to_the_next_valence_band_eV": 0.0}, "ground_state": {"method": "r²SCAN+rVV10", "program": "dft", "energy_above_hull_meV_per_atom": 68, "magnetic_order": "none"}, "notes_on_the_results": {"notes": ["The conduction band comes within 0.02 eV of its bottom at Γ too.", "Electrons, whose edge lies at the zone-boundary point k = (0, 0, 0.5): 4.47 mₑ along b and 140 across that direction, with a harmonic mean of 12.6. Their band comes within 0.02 eV of that edge at Γ, where the gap counts as direct. Their density-of-states mass, with all bands and valleys, is 6.30 mₑ. At the edge's own wavevector, the next band lies 0.25 eV higher. Among the states within 0.1 eV of the edge, that vertical distance falls to about 0.10 eV.", "Holes, whose edge lies at Γ: 3.76 mₑ along c, 12.6 along b and 150 normal to the bc plane, with a harmonic mean of 8.53. Their density-of-states mass, with all bands and valleys, is 7.43 mₑ. At the edge's own wavevector, the next band lies 0.08 eV lower. Among the states within 0.1 eV of the edge, that vertical distance falls to zero.", "HSE06 puts the valence top at zone-boundary point k = (0, 0, 0.5), so the holes' masses may differ from these."], "on_the_method": {"known_error": "We have no test on crystals of molecules or on bands as narrow as its electrons' and holes', whose masses depend strongly on the functional, and whose real carriers often hop as small polarons."}}, "run_times": {"this_property": ["r²SCAN+rVV10 single point with band energies, 5 runs (74 atoms, 20 k-points): from 36 s (bands at 100 k-points) to 6.6 min (bands at 320 k-points) on 16 vCPUs, summing to 14 min.", "BoltzTraP2, band interpolation and Boltzmann transport (74 atoms, 11 bands, 264 irreducible k-points): 4 s on 4 vCPUs (Intel Xeon).", "Together these used 3.6 vCPU-hours."]}}